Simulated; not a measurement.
{"formula": "V2O3", "space_group": "C2/c", "property": "the thermal expansion, the Grüneisen parameter, and the volume and bulk modulus when warm", "method": {"name": "quasi-harmonic phonons, starting from the crystal as relaxed in r²SCAN+U (U = 1 eV on V)", "program": "The DFT code; the learned potential PET-OMat", "settings": {"functional": "PBEsol", "axes": true}, "run_in": "PBEsol", "in_general": "Phonons at a few wavevectors are calculated with the crystal pulled and pushed, after relaxing it in the chosen functional. Grüneisen's relation gives the expansion, at the volume of 0 K. Further anharmonicity and magnetic disorder are left out. For 50 simple crystals at 300 K, PBEsol and r²SCAN were typically 5–10% off measurement, and one time in ten a quarter off (Adachi, 2009; Corruccini and Gniewek, 1961; others). The DFT code gives the forces and stresses. Our own scripts take the compliance and the phonons by finite differences, and sum over the modes. Learned potentials, on structures that they relaxed, usually guide the choice of wavevectors and swelling."}, "structure": {"cell": {"a": 8.631, "b": 5.074, "c": 5.545, "beta": 123.34}, "sites": [["V", "8f", 0.0955, 0.2469, 0.0482], ["O", "4e", 0, 0.0696, 0.25], ["O", "8f", 0.1527, 0.4, 0.7579]], "relaxed_in": "r²SCAN+U (U = 1 eV on V)", "starting_structure": "a measured one from the Crystallography Open Database"}, "values": {"mean_linear_thermal_expansion_at_300_K_by_PBEsol_in_10⁻⁶/K": null, "mean_linear_thermal_expansion_from_300_to_1000_K_by_PBEsol_in_10⁻⁶/K": null, "mean_Grüneisen_parameter_at_300_K_by_PBEsol": null, "thermal_pressure_coefficient_at_300_K_by_PBEsol_in_MPa/K": null, "Reuss_bulk_modulus_at_300_K_by_PBEsol_in_GPa": null, "heat_capacity_at_constant_pressure_at_300_K_by_PBEsol_in_J/(K·mol_of_atoms)": null, "volume_at_300_K_with_vibrations_by_PBEsol_in_Å³_per_atom": null, "mean_linear_thermal_expansion_at_300_K_in_the_full_quasi-harmonic_approximation_by_PBEsol_in_10⁻⁶/K": null, "share_of_the_positive_part_of_the_expansion_at_300_K_that_modes_with_a_negative_Grüneisen_parameter_cancel_by_PBEsol_in_%": null, "thermal_expansion_along_a_at_300_K_by_PBEsol_in_10⁻⁶/K": null, "thermal_expansion_along_b_at_300_K_by_PBEsol_in_10⁻⁶/K": null, "thermal_expansion_along_c_at_300_K_by_PBEsol_in_10⁻⁶/K": null, "lowest_thermal_expansion_in_any_direction_at_300_K_by_PBEsol_in_10⁻⁶/K": null, "highest_thermal_expansion_in_any_direction_at_300_K_by_PBEsol_in_10⁻⁶/K": null}, "notes_on_the_results": {"notes": ["Thermal expansion, quasi-harmonic to first order, in the DFT code with PBEsol, after relaxing the crystal again in that method, to 9.42 Å³ per atom (with b 6% shorter than in r²SCAN+U). There it has lost its gap, so these are the phonons of another electronic state. Its largest moment there is 0.89 μB, where r²SCAN+U gave 1.46. The expansion isn't settled, since its modes vary too much over the zone: a set of wavevectors and a finer one give mean linear coefficients of 5.1 and 4.0 × 10⁻⁶/K, and differ by up to 3.9 in one direction. The numbers that follow may be far off, and aren't counted as results. The phonons are frozen waves at 2 special wavevectors, in supercells of up to 40 atoms, with the crystal pulled and pushed by up to 0.8%. As a check, a set that samples the zone more coarsely (one special wavevector, in a supercell of 40 atoms) gives a mean coefficient of 5.1 × 10⁻⁶/K and a mean Grüneisen parameter of 0.93. In one direction the two sets differ by up to 3.9. Both sets were chosen by the learned potential PET-OMat, which gives 8.2 × 10⁻⁶/K for the mean coefficient, on a structure that the potential relaxed and DFT didn't.", "Structure in PBEsol: {\"group\": \"C2/c\", \"cell\": {\"a\": 8.393, \"b\": 4.752, \"c\": 5.555, \"beta\": 121.73}, \"sites\": [[\"V\", \"8f\", 0.0896, 0.2424, 0.0242], [\"O\", \"4e\", 0, 0.0815, 0.25], [\"O\", \"8f\", 0.1593, 0.4123, 0.7559]]} Neighbours: V has 6 O at 1.93 to 2.03 Å [VO₆ octahedron, angles 82 to 96°]. O1 has 4 V (2 at 1.93 and 2 at 2.01 Å). O2 has 4 V at 1.94 to 2.03 Å. The shortest V–V distance is 2.59 Å.", "At 300 K the mean linear coefficient is 4.0 × 10⁻⁶/K: 3.4 along a, 7.0 along b and −0.5 along c. The mean coefficient is 2.3 at 200 K, 4.9 at 400 K, 5.4 at 500 K, 5.9 at 700 K, 6.2 at 1000 K and 6.3 at 1300 K, and averages 5.6 from 300 to 1000 K. The modes and the stiffness are kept as at 0 K, so a real crystal's coefficient usually rises further when hot. At 100 K these wavevectors give −0.2, which may be far off, since they stand poorly for the lowest modes.", "At 300 K the coefficient is the mean Grüneisen parameter, 0.72, times the heat capacity, 3.43 J/(K cm³), over three times the bulk modulus, 207.0 GPa by Reuss's bound, all at the volume that zero-point motion gives at 0 K. The first two multiply to the thermal pressure coefficient, by which the pressure rises at fixed volume: 2.46 MPa/K. The full quasi-harmonic approximation, which lets the crystal soften as it swells and here, as a simplification, takes each frequency as a straight line in the strain, gives 4.0 × 10⁻⁶/K, which is no surer.", "The lowest third of the modes, at 196 cm⁻¹ on average and with 76% of their kinetic energy on V, have a Grüneisen parameter of −0.22, and add −0.5 × 10⁻⁶/K to the mean coefficient. For the middle third (363 cm⁻¹, 66% on O) those are 1.02 and 1.9, and for the highest (531 cm⁻¹, 90% on O) 1.82 and 2.6. In the coarser set of wavevectors the parameters differ from these by up to 0.67, and the frequencies by up to 8%.", "Modes with a negative Grüneisen parameter, which stiffen as the crystal swells, take 1.4 × 10⁻⁶/K from the mean coefficient, which is 26% of what the rest adds. In the coarser set that share is 0%. They lie at 124 cm⁻¹ on average, with 81% of their kinetic energy on V.", "In so low a symmetry the expansion's principal directions needn't be the cell's axes. The three principal coefficients are −0.6, 5.5 and 7.0 × 10⁻⁶/K at 300 K. The lowest lies at 54° to a, 90° to b and 5° to c, and the highest at 90° to a, 0° to b and 90° to c. At that rate β changes by −0.19° for each 1000 K.", "Zero-point motion changes the static crystal's volume by +0.71%, and warming to 300 K by a further +0.12%, which makes 9.50 Å³ per atom. That takes the bulk modulus from the static crystal's 210.6 GPa to 206.4. The heat capacity at 300 K is 19.6 J/(K·mol of atoms) at constant volume, and 19.7 at constant pressure. Of each, 0.5 is the electrons'.", "The calculated modes' frequencies follow, in cm⁻¹ at the volume of 0 K, with each one's Grüneisen parameter under an even pressure in brackets. At the zone-boundary point q = (1, 0, 0), which stands for 50.0% of the zone: 109 (−2.81), 133 (−1.16), 150 (−0.62), 162 (−1.08), 203 (0.72), 203 (0.51), 232 (0.47), 253 (1.07), 261 (0.54), 261 (1.20), 284 (0.98), 314 (0.65), 320 (1.09), 337 (1.34), 339 (0.71), 341 (0.76), 387 (0.34), 387 (1.52), 453 (1.99), 466 (1.69), 467 (1.54), 479 (1.25), 500 (1.43), 508 (1.31), 526 (2.21), 549 (1.99), 551 (1.85), 561 (2.03), 579 (2.19), 592 (2.29). At q = (1/2, 1/2, 1/2), which stands for 50.0% of the zone: 95 (−2.90), 134 (−3.20), 162 (0.13), 166 (−0.35), 189 (−0.22), 199 (0.98), 228 (0.48), 252 (0.83), 267 (0.76), 268 (1.13), 273 (0.44), 310 (0.81), 318 (0.38), 347 (0.70), 347 (1.18), 350 (1.09), 373 (1.05), 391 (1.24), 452 (1.56), 467 (1.39), 479 (1.46), 480 (1.75), 490 (1.64), 500 (1.53), 524 (1.95), 544 (2.06), 558 (1.89), 567 (2.04), 586 (2.24), 588 (2.19). Here q is in the reciprocal axes of the conventional cell.", "In DFT the crystal is stable at the wavevectors that were calculated, near the volume that zero-point motion gives it, and hasn't been tested elsewhere. The electrons are smeared by 0.25 eV, which can hide an instability that comes from states near the Fermi level. The crystal is stable throughout the zone in the learned potential PET-OMat, on a structure that the potential relaxed and DFT didn't. In a metal the axes are much less sure than their mean. Left out are defects, melting and other changes of phase, and any anharmonicity beyond the modes' shift with strain. The spins keep their order at 0 K, so what its loss does to the volume, which makes Invar and other magnets shrink, is left out too. Heat's excitation of an ion's low-lying d or f levels isn't calculated, so where such levels are unequally filled the axes can be far off. Our test in r²SCAN+U gave FeF₂ +8.3 × 10⁻⁶/K along c, where the measured coefficient is negative (Journal of Applied Physics 41, 5130, 1970)."]}, "run_times": {"this_calculation": ["PBEsol single point (20 atoms, 48 k-points, spin-polarised): 26 s on 4 vCPUs (AMD EPYC).", "PBEsol single point, 303 runs (spin-polarised): from 16 s (20 atoms, 336 k-points) to 4.7 min (40 atoms, 90 k-points) on 16 vCPUs, summing to 8.4 h.", "PBEsol relaxation, 3 runs (20 atoms, 200 k-points, spin-polarised): from 38 s (2 steps) to 5.1 min (12 steps) on 16 vCPUs (AMD EPYC), summing to 11 min.", "The learned potential PET-OMat, relaxation, and quasi-harmonic phonons in supercells (10-atom unit cell): 1.9 min on 4 vCPUs (AMD EPYC).", "Together these used 137 vCPU-hours."]}}